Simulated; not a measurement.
{"formula": "Cu2CdGeTe2Se2", "space_group": "C2", "property": "point defect", "of": {"defect": "Se vacancy"}, "method": {"name": "DD-RSH-CAM supercell at one k-point, with the atoms held where r²SCAN+rVV10 left them after a search in PBEsol, and corrected for its size", "program": "VASP 6.6.1, with our DFT code for the band gap and the permittivities, and pydefect 0.10.1 for the correction", "known_error": "Seven anion vacancies' levels were 0.2 eV from measured ones on average."}, "notes": ["Those differ slightly, which adds to the error of any difference between the runs, and can by itself fail a check.", "The remaining notes are on the crystal's structure and ground state.", "The ground state's two gaps alone don't show whether spin–orbit coupling has inverted the bands.", "r²SCAN+rVV10 puts Cu's and Ag's filled d levels too high, so such a compound's gap is typically 0.6 to 1.1 eV too narrow, and can close."], "caution": "Some of these results are doubtful; see the notes after them.", "values": {"host_band_gap_eV": 1.06, "stable_charges": [0], "further_charges_may_be_stable": true, "transition_levels": []}, "structure": {"cell": {"a": 12.835, "b": 5.953, "c": 5.943, "beta": 116.65}, "sites": [["Cu", "4c", 0.2498, 0, 0.2764], ["Cd", "2a", 0, 0.4912, 0], ["Ge", "2b", 0, 0.0285, 0.5], ["Te", "4c", 0.1401, 0.7749, 0.8708], ["Se", "4c", 0.1336, 0.2421, 0.3976]], "relaxed_in": "r²SCAN+rVV10", "starting_structure": "a calculated one from the Open Quantum Materials Database"}, "ground_state": {"method": "r²SCAN+rVV10", "program": "our DFT code", "energy_above_hull_meV_per_atom": 21, "magnetic_order": "none"}, "notes_on_the_results": {"notes": ["Charges from +2 to 0 were calculated, in a supercell of 48 atoms whose images lie 11.0 Å apart. There, at one mean-value k-point, away from Γ, VASP relaxed six defect structures with PBEsol, and then, with r²SCAN+rVV10, the best at each charge that the defect held. A relaxation stops, often at its first step in the second functional, once it is predicted to gain under 4 meV more in the first or 8 meV in the second, and that gain is counted. One that runs out of steps may have up to 50 meV left. The size correction (after Kumagai and Oba) uses a static permittivity of 12.5 to 13.6 by axis, from our DFT code's perturbation theory with r²SCAN. That functional gives this crystal a direct gap of only 0.20 eV, so the permittivity is a rough one, from a coarse k-mesh that avoids the points of high symmetry.", "VASP then ran DD-RSH-CAM on one of the defect's structures and on the perfect cell, with the atoms held. Those are the states that were stable in r²SCAN or might become so, and the hybrid hasn't tested any other charge. The valence-band top is the perfect cell's highest level, moved by r²SCAN's step from its k-point to the true top, and the gap of 1.1 eV is DD-RSH-CAM's by our DFT code. These values leave out spin–orbit coupling, which narrows the ground state's gap by 0.07 eV. DD-RSH-CAM's share of exact exchange falls from 100% at short range to 7% at long range, which is the inverse of the crystal's electronic permittivity, and is half way between at 0.4 Å. In our tests DD-RSH-CAM gives Cu₂O its measured gap, but makes those of CuCl, CuBr and CuI 0.5 to 0.8 eV too wide.", "The defect is neutral at every Fermi level, with no level found in the gap. No positive state was found to be stable in the gap. No negative state was found to be stable in the gap.", "Counting from the valence-band top, the study from r²SCAN+rVV10's energies, in HSE06's gap of 0.8 eV, has no level in the gap.", "At a charge of 0, its 2 nearest Cu (at first 2.40 Å away) move about 0.65 Å outwards, its nearest Ge (at first 2.42 Å away) moves about 0.4 Å inwards, and its nearest Cd (at first 2.66 Å away) moves about 0.55 Å inwards.", "No run was made at a negative charge, since the search stops where PBEsol shows no level of the defect's own for more electrons, so such a state isn't ruled out."]}, "run_times": {"this_property": ["Our DFT code, r²SCAN DFPT permittivity and Born charges with their ground state (8 atoms, 200 k-points, 9×9×9 k-mesh for the density and further k-points of its own for the field's response): 2.4 min on 16 vCPUs (AMD EPYC).", "Our DFT code, RPA@r²SCAN dielectric matrix at one q-point with its ground state (8 atoms, 4 k-points, 847 empty bands, 150 eV screening cutoff): 24 s on 16 vCPUs (AMD EPYC).", "Our DFT code, DD-RSH-CAM single point (8 atoms, 75 k-points): 2.6 min on 16 vCPUs (AMD EPYC).", "Our DFT code, DD-RSH-CAM's screened stand-in single point with band energies (8 atoms, 75 k-points, bands at 1 k-point): 2.3 min on 16 vCPUs (AMD EPYC).", "Our DFT code, r²SCAN single point, 2 runs (8 atoms): 12 s (48 k-points) and 20 s (200 k-points) on 4 vCPUs (AMD EPYC).", "Our DFT code, r²SCAN single point with band energies (8 atoms, 135 k-points, bands at 179 k-points): 12 s on 16 vCPUs (Intel Xeon).", "Our DFT code, r²SCAN single point with band energies (8 atoms, 135 k-points, bands at 5 k-points): 14 s on 4 vCPUs (AMD EPYC).", "Our DFT code, HSE06 single point with band energies, 2 runs (8 atoms, 75 k-points): 2.1 min (bands at 1 k-point) and 2.5 min (bands at 5 k-points) on 16 vCPUs (AMD EPYC).", "Our DFT code, HSE06 single point (8 atoms, 75 k-points): 99 s on 16 vCPUs (AMD EPYC).", "Our DFT code, r²SCAN single point with band energies (8 atoms, 5×5×5 k-mesh, bands at 4 k-points): 20 s on 4 vCPUs (AMD EPYC).", "Our DFT code, r²SCAN DFPT permittivity and Born charges with their ground state (8 atoms, 42 k-points): 3.2 min on 16 vCPUs (AMD EPYC).", "Our DFT code, r²SCAN DFPT Γ-point phonons with their ground state (8 atoms, 42 k-points): 15 min on 16 vCPUs (AMD EPYC).", "pydefect, finite-size charge corrections, 3 runs: 2 s each on 4 vCPUs (AMD EPYC), summing to 6 s.", "Its runs, timed or not, include those on the perfect crystal, and the semilocal search for the defect's structures."]}}